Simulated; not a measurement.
{"formula": "Hf2Al", "space_group": "I4/mcm", "property": "pair of antisites", "of": {"defect": "Al and Hf on each other's sites", "charge": 0}, "method": {"name": "r²SCAN supercell, relaxed in a fixed cell", "program": "dft", "known_error": "It wasn't checked against measurement; in our tests larger cells changed it by up to 0.52 eV, and may change it by more where the two atoms aren't neighbours or leave their sites."}, "notes": ["Two nearby atoms of unlike elements, from among Al and Hf, were exchanged in a supercell of 48 atoms that repeats every 10.5 Å, and all atoms were relaxed in the fixed cell.", "The values leave out spin–orbit coupling."], "structure": {"cell": {"a": 6.815, "c": 5.232}, "sites": [["Hf", "8h", 0.1513, 0.6513, 0], ["Al", "4a", 0, 0, 0.25]], "relaxed_in": "r²SCAN", "starting_structure": "a calculated one from the Materials Project"}, "values": {"energy_to_exchange_two_nearby_atoms_eV": 1.94}, "ground_state": {"method": "r²SCAN", "program": "dft", "energy_above_hull_meV_per_atom": 37, "magnetic_order": "none"}, "notes_on_the_results": {"notes": ["The pair is Al–Hf (2.90 Å), whose exchange takes 1.94 eV.", "The mean distance to the atoms that were nearest to each site goes from 2.84 to 2.93 Å with Hf on Al's site (7 Hf and 3 Al, which end at 2.68 to 3.09 Å) and from 3.00 to 3.00 Å with Al on Hf's site (4 Hf and 3 Al, which end at 2.67 to 3.39 Å). Those atoms are each site's nearest before the swap, and needn't be so afterwards.", "A learned potential (PET-OMat) gave DFT its first guess, and found no other low minimum by pushing the atoms around this pair, leaving aside any in which it goes back."]}, "run_times": {"this_property": ["The learned potential PET-OMat, relaxations of a supercell with an antisite pair (48 atoms, 1 defect position): 18 s on 16 vCPUs (AMD EPYC).", "r²SCAN relaxation in a fixed cell, 2 runs (48 atoms, 3×3×3 k-mesh): 75 s (4 steps) and 3.0 min (5 steps) on 16 vCPUs.", "r²SCAN single point, 2 runs (6 atoms): 8 s (6×6×6 k-mesh) and 26 s (1,536 k-points) on 4 vCPUs (Intel Xeon).", "r²SCAN single point (48 atoms, 192 k-points): 11 min on 16 vCPUs (Intel Xeon).", "Together these used 4.1 vCPU-hours.", "Its runs, timed or not, include those on the perfect crystal."]}}